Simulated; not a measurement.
{"formula": "Ac2MnScS6", "space_group": "P2_1/c", "property": "relaxed structure and formation energy", "method": {"name": "r²SCAN", "program": "dft", "known_error": "On compounds other than oxides and halides in our tests, it missed measured formation enthalpies by 0.06 eV per atom and volumes by 1.6% on average."}, "notes": ["A learned potential took the relaxation's first steps, and DFT finished it. No distortion of lower symmetry was looked for, except any that an order of spins or orbitals brings, so the crystal may be unstable against one.", "The values with spin–orbit coupling rest on a further run, with no atom moved and the spins started along c. All the others leave it out.", "The hull is built from a list of measured and predicted phases of these elements, in the same method. Most of those were relaxed by a learned potential and then loosely by DFT, which in a few left the potential's cell as it was.", "In our tests the cohesive energies of 22 transition metals missed by 0.4 eV per atom on average, and a compound carries its elements' errors in proportion.", "A label such as S1 counts that element's sites, in the structure's order.", "Our list of phases has no other structure of this formula, so none was compared.", "Actinium has no stable isotope, so this crystal is radioactive.", "Its gap is called direct or indirect in the zone of the magnetic cell, which is twice as large as the crystal's primitive cell and folds its bands.", "r²SCAN can choose the wrong magnetic order, or give one to a crystal that really has none."], "caution": "Some of these results are doubtful; see the notes after them.", "values": {"formation_energy_eV_per_atom": -2.061, "energy_above_hull_meV_per_atom": 28, "cohesive_energy_eV_per_atom": 5.26, "band_gap_eV": 0.15, "gap_is_direct": false, "least_direct_gap_eV": 0.37, "density_g_per_cm3": 5.37, "volume_Å3_per_atom": 23.07, "magnetic_order": "antiferromagnetic", "kind_of_order_is_decided_in_this_method": true, "net_moment_μB_per_formula_unit": 0.0, "formation_energy_with_spin_orbit_eV_per_atom": -2.058, "band_gap_with_spin_orbit_eV": 0.15, "dimensions_of_bonding": 3, "is_polar": false, "nearest_neighbours_Å": {"Mn–S": 2.36, "Sc–S": 2.51, "Ac–S": 3.01}, "neighbours": {"Mn": "6 S (2 at 2.36, 2 at 2.45 and 2 at 2.65 Å) [MnS₆ octahedron, uneven bonds, angles 87 to 93°]", "Sc": "6 S (2 at 2.51, 2 at 2.54 and 2 at 2.69 Å) [ScS₆ octahedron]", "Ac": "8 S at 3.01 to 3.26 Å [1 more S at 3.80 Å]", "S1": "1 Sc at 2.51 Å, 1 Mn at 2.65 Å (Sc–S–Mn 147°) and 3 Ac (1 at 3.01, 1 at 3.13 and 1 at 3.24 Å)", "S2": "1 Mn at 2.45 Å, 1 Sc at 2.69 Å (Mn–S–Sc 148°) and 3 Ac (1 at 3.04, 1 at 3.13 and 1 at 3.26 Å)", "S3": "1 Mn at 2.36 Å, 1 Sc at 2.54 Å (Mn–S–Sc 151°) and 2 Ac at 3.01 Å"}, "shortest_distances_of_other_pairs_Å": {"Mn–Ac": 3.81, "Sc–Ac": 3.83}, "lowest_mixture_of_other_formulas": [{"formula": "AcScS3", "space_group": "Pnma", "share_of_atoms": 0.5, "formation_energy_eV_per_atom": -2.425, "structure_is_by_analogy": true}, {"formula": "AcS2", "space_group": "Pnma", "share_of_atoms": 0.3, "formation_energy_eV_per_atom": -2.175, "structure_is_by_analogy": true}, {"formula": "MnS", "space_group": "F-43m", "share_of_atoms": 0.2, "formation_energy_eV_per_atom": -1.12, "structure_is_from": "the Materials Project"}], "energy_above_that_mixture_meV_per_atom": 28}, "structure": {"cell": {"a": 6.634, "b": 7.318, "c": 11.579, "beta": 124.83}, "sites": [["Mn", "2a", 0, 0, 0], ["Sc", "2d", 0.5, 0, 0.5], ["Ac", "4e", 0.2198, 0.0917, 0.7485], ["S", "4e", 0.1447, 0.1881, 0.4534], ["S", "4e", 0.259, 0.6845, 0.4564], ["S", "4e", 0.3303, 0.0112, 0.2399]], "relaxed_in": "r²SCAN", "before_relaxation": {"source": "a calculated one from the Alexandria database", "space_group": "P2_1/c", "cell": {"a": 6.62, "b": 7.32, "c": 11.552, "beta": 124.72}, "sites": [["Mn", "2a", 0, 0, 0], ["Sc", "2d", 0.5, 0, 0.5], ["Ac", "4e", 0.2184, 0.0932, 0.7483], ["S", "4e", 0.1427, 0.1887, 0.453], ["S", "4e", 0.2588, 0.6839, 0.4561], ["S", "4e", 0.3304, 0.0112, 0.2394]]}}, "notes_on_the_results": {"notes": ["Through its 6 S, Mn shares faces with 2 Ac, edges with 4 Ac, and corners with 6 Sc and 2 Ac. Through its 6 S, Sc shares faces with 2 Ac, edges with 4 Ac, and corners with 6 Mn and 2 Ac. Through its 8 S, Ac shares faces with 1 Mn and 1 Sc, edges with 2 Mn, 2 Sc and 4 Ac, and corners with 1 Mn, 1 Sc and 6 Ac.", "The formation energy is relative to antiferromagnetic δ-Mn (lower in r²SCAN than its usual form), hcp Sc (ferromagnetic in r²SCAN, unlike the real metal; the moments lower that metal by about 40 meV per Sc atom), fcc Ac and orthorhombic S₈.", "The MnS in the mixture lies 45 meV per atom below its usual form, which is in space group Fm-3m (COD 9008675).", "Calculated moments can open a gap as narrow as this crystal's in one that is really a metal, as r²SCAN's do in TaSe₂, though a real gap may also be wider."]}, "run_times": {"relaxation_and_ground_state": ["The learned potential PET-OMat, first guess at the structure, which DFT may not use (20 atoms): 10 s on 4 vCPUs (AMD EPYC).", "r²SCAN single point (20 atoms, 24 k-points, spin-polarised): 1.7 min on 4 vCPUs (Intel Xeon).", "r²SCAN single point, 15 runs (spin-polarised): from 52 s (40 atoms, 48 k-points, light settings) to 6.7 min (40 atoms, 96 k-points) on 16 vCPUs (Intel Xeon), summing to 29 min.", "r²SCAN relaxation (20 atoms, 54 k-points, spin-polarised, 9 steps): 12 min on 16 vCPUs (Intel Xeon).", "r²SCAN single point with band energies, 3 runs (40 atoms, spin-polarised): from 2.2 min (16 k-points, bands at 12 k-points) to 12 min (96 k-points, bands at 69 k-points) on 16 vCPUs (Intel Xeon), summing to 22 min.", "r²SCAN+SOC single point with band energies (40 atoms, 16 k-points, bands at 12 k-points): 14 min on 16 vCPUs (AMD EPYC).", "Together these used 21 vCPU-hours."]}}